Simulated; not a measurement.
{"formula": "K2AgF4", "space_group": "Cmce", "property": "electronic permittivity and Born charges", "method": {"name": "HSE06 perturbation theory, with the ions held, on the structure from r²SCAN, in its magnetic order", "program": "dft", "known_error": "In our tests of HSE06 on 15 magnetic insulators, beside four in which it gave no value or didn't finish, the electronic permittivity was typically 6% from the measured one, and no crystal's mean error was much over 10%, except in two compounds of Eu, whose values were 20 and 51% too high, but no tested crystal had a moment on a 4d or 5d metal."}, "notes": ["HSE06, or a U, can also open a gap in a crystal that is really a metal, and an insulator's response then doesn't apply to it.", "The structure's stability wasn't tested in HSE06.", "The remaining notes are on the crystal's structure and ground state.", "A real form can lie above another if it is made at high pressure or temperature. DFT can also misrank two forms, as r²SCAN puts rutile above anatase, and hcp Co above bcc.", "Without a U, r²SCAN can turn an insulating oxide or halide with moments into a metal.", "r²SCAN can give a metal moments that are too large, or that the real one lacks, and can choose the wrong order."], "caution": "Some of these results are doubtful; see the notes after them.", "values": {"electronic_permittivity": null, "refractive_index": null, "principal_refractive_indices": null, "birefringence": null, "reflectance_below_the_gap": null, "electronic_polarisability_Å3_per_formula_unit": null, "electronic_permittivity_tensor": null, "born_charges_e": null}, "structure": {"cell": {"a": 5.984, "b": 12.755, "c": 6.447}, "sites": [["K", "8f", 0, 0.1401, 0.4736], ["Ag", "4a", 0, 0, 0], ["F", "8e", 0.25, 0.48, 0.25], ["F", "8f", 0, 0.1642, 0.0634]], "relaxed_in": "r²SCAN", "starting_structure": "a measured one from the Crystallography Open Database"}, "ground_state": {"method": "r²SCAN", "program": "dft", "energy_above_hull_meV_per_atom": 20, "magnetic_order": "ferromagnetic", "kind_of_order_is_decided_in_this_method": false}, "notes_on_the_results": {"notes": ["The numbers that follow are only as calculated, and are too unsure to count as results. In HSE06 the least direct gap is under our limit of 0.3 eV, below which the response to a field may not be converged.", "Electronic permittivity ε∞, with the ions held: 2.49 along a, 2.42 along b and 2.56 along c, with a mean of 2.49. Well below the gap and above the vibrations, the mean gives a refractive index of 1.578, and the birefringence is 0.045.", "Born charges in e, as means over directions: K +1.20, Ag +2.20, F1 −1.19 (principal values −1.92, −1.00 and −0.64), F2 −1.11 (principal values −1.72, −0.81 and −0.79).", "The crystal has no gap in r²SCAN, and a separate run found one of 0.27 eV in HSE06.", "Where the gap without exact exchange is narrow or closed, as it is here, HSE06's electronic permittivity can be far off.", "The remaining notes are on the crystal's structure and ground state.", "The crystal lies 20 meV per atom above another structure of this formula, one from the Materials Project in space group P2_1/c.", "The magnetic order is undecided, since the lowest states are too close to rank with confidence."]}, "run_times": {"this_property": ["HSE06 single point (14 atoms, 36 k-points, spin-polarised): 25 s on 16 vCPUs (AMD EPYC).", "HSE06 DFPT permittivity and Born charges with their ground state (14 atoms, 36 k-points, 128-point k-mesh for the field's response in a reduced basis, 2×2×2 k-mesh for the exact exchange in that response, spin-polarised): 2.0 h on 32 vCPUs (Intel Xeon).", "Together these used 64 vCPU-hours."]}}